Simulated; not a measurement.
{"formula": "AgIn2AsSe2", "space_group": "I-4m2", "property": "spin–orbit splittings at the band edges", "method": {"name": "r²SCAN with spin–orbit coupling", "program": "dft", "known_error": "In our tests on 11 semiconductors with no atom heavier than tellurium, r²SCAN's split-off energies were typically 5% under the measured ones (in Carrier and Wei, arXiv:cond-mat/0403409), while its gaps are usually too narrow, and its spin splittings have had only one test against measurement (Sakano et al., arXiv:1205.3005)."}, "notes": ["The bands, and so the gap, were made self-consistent with spin–orbit coupling, with no atom moved.", "The remaining notes are on the crystal's structure and ground state.", "r²SCAN+rVV10 puts Cu's and Ag's filled d levels too high, so such a compound's gap is typically 0.6 to 1.1 eV too narrow, and can close."], "values": {"r²SCAN_gap_without_the_coupling_eV": 0.09, "r²SCAN_gap_with_the_coupling_eV": 0.0}, "structure": {"cell": {"a": 4.247, "c": 18.492}, "sites": [["Ag", "2a", 0, 0, 0], ["In", "4e", 0, 0, 0.3327], ["As", "2c", 0, 0.5, 0.25], ["Se", "4f", 0, 0.5, 0.5841]], "relaxed_in": "r²SCAN+rVV10", "starting_structure": "a calculated one, made by putting other elements into a structure from the Materials Project or the Crystallography Open Database and relaxing it with the learned potential PET-OMat"}, "ground_state": {"method": "r²SCAN+rVV10", "program": "dft", "energy_above_hull_meV_per_atom": 15, "magnetic_order": "none"}, "notes_on_the_results": {"notes": ["With the coupling any gap is under 0.05 eV in this functional, so there are no band edges to tell of.", "HSE06 with the coupling keeps a gap, of 0.45 eV."]}, "run_times": {"this_property": ["r²SCAN single point, 2 runs (6 atoms): 6 s (64 k-points) and 21 s (512 k-points) on 4 vCPUs (Intel Xeon).", "r²SCAN single point with band energies, 3 runs (6 atoms, 243 k-points): from 11 s (bands at 3 k-points) to 24 s (bands at 157 k-points) on 4 vCPUs (Intel Xeon), summing to 49 s.", "r²SCAN+SOC single point with band energies (6 atoms, 243 k-points, with a search for the band edges over many further k-points): 26 s on 16 vCPUs (AMD EPYC).", "Together these used 12 vCPU-minutes."]}}